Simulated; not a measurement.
{"formula": "La5Au2O2", "space_group": "Fmmm", "property": "Mössbauer parameters", "of": {"nucleus": "197Au"}, "method": {"name": "r²SCAN+rVV10", "program": "dft", "known_error": "Those of linear gold(I) were 11 to 38% too small, and those of square-planar gold(III) up to 1.9 mm/s off, most of all where the measured one is near zero. These runs use the DFT code's usual PAW data, as the ground state did."}, "notes": ["The hyperfine field rests on the calculated magnetic order, leaves out its orbital and dipolar parts, which can be as large, and isn't given as a value. It has hardly been tested at this nucleus, and may be several times off.", "Spin–orbit coupling is left out, which can move the gradients at and beside Au. In our tests it moved some heavy elements' by next to nothing, and Bi's in Bi₂Se₃ by over half.", "The line was fitted to shifts from −1.47 to +2.45 mm/s, so one outside that range may be further off."], "caution": "The crystal's structure or ground state is in some doubt; see the notes after the results.", "structure": {"cell": {"a": 9.881, "b": 10.05, "c": 19.034}, "sites": [["La", "8f", 0.25, 0.25, 0.25], ["La", "8h", 0, 0.1831, 0], ["La", "8i", 0, 0, 0.2301], ["La", "16n", 0.2144, 0, 0.395], ["Au", "16m", 0, 0.2321, 0.3515], ["O", "8d", 0.25, 0, 0.25], ["O", "8g", 0.159, 0, 0]], "relaxed_in": "r²SCAN+rVV10", "starting_structure": "a calculated one from the Alexandria database"}, "values": {"sites": {"Au": {"isomer_shift_mm_per_s": null, "quadrupole_splitting_mm_per_s": 2.97, "Vzz_1e21_V_per_m2": 27.9, "asymmetry": 0.12, "Vzz_axis": "at 26° to its shortest bond (to La)", "contact_hyperfine_field_T": null}}}, "ground_state": {"method": "r²SCAN+rVV10", "program": "dft", "energy_above_hull_meV_per_atom": 39, "magnetic_order": "ferromagnetic", "kind_of_order_is_decided_in_this_method": false}, "notes_on_the_results": {"notes": ["The parameters are for atoms at rest. Velocities are for the γ ray of 77.3 keV. The splitting has the sign of eQVzz, for the ground level's tabulated quadrupole moment Q of +547 mb (Stone, IAEA, INDC(NDS)-0833, 2021).", "At Au the isomer shift comes out as +7.33 mm/s.", "At Au the calculation gives a contact hyperfine field of +2.8 T, counted as positive along the crystal's net spin moment.", "By Löwdin's projections in the DFT code, Au's d orbitals hold 9.53 electrons, and dxy + dx²−y² − (dxz + dyz)/2 − dz² is +0.02, with z along the axis of Vzz. These counts move charge from anions to cations, so they compare only between sites with like neighbours, and to about 0.03 electron. A positive imbalance makes Vzz more positive, but uneven p orbitals, which aren't counted, often outweigh it.", "The isomer shift is against a source in Pt, from the density at the nucleus by a straight line that is fitted to the measured shifts of 12 sites. It misses those by nearly a fifth of their range, so the shift isn't given as a value.", "The remaining notes are on the crystal's structure and ground state.", "The magnetic order is undecided, since a rougher run with opposed spins, which are slight within the atomic spheres, ended near or below parallel spins and wasn't followed up. DFT often gives a metal weak moments that the real one lacks, so this one's may not be real."]}, "run_times": {"this_property": ["r²SCAN+rVV10 single point with electric field gradients (18 atoms, 400 k-points, spin-polarised): 6.3 min on 16 vCPUs (Intel Xeon).", "r²SCAN+rVV10 single point with electric field gradients on a coarser k-mesh as a check (18 atoms, 192 k-points, spin-polarised): 1.8 min on 16 vCPUs (Intel Xeon).", "r²SCAN+rVV10 single point, 2 runs (18 atoms, 192 k-points, spin-polarised): 1.7 to 2.9 min each on 16 vCPUs (AMD EPYC).", "Together these used 3.4 vCPU-hours."]}}